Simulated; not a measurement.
{"formula": "CoPd4Au", "space_group": "Pmmm", "property": "orbital make-up of the electronic states", "method": {"name": "r²SCAN, with Löwdin's projections of the states", "program": "our DFT code", "known_error": "In our tests on 61 crystals, our DFT code and VASP agreed within 0.05 eV on a centre and 1 point on a share nine times in ten, but another choice of orbitals often changes a share by 10 to 60% of itself, and typically moves a centre by 0.1 eV, or by 0.3 for an early metal's d and 0.7 for a metal's p."}, "notes": ["Our DFT code projects the states on free atoms' orbitals, made orthogonal by Löwdin's method, and our own script averages over energy, so counts and shares are approximate.", "A shell's centre is the mean energy of the middle 80% of its filled states, over all its element's atoms, and its marks are the means around their 10% and 90% points. Its count includes its share of the bonds, so a formally empty shell has one too.", "Energies are from the Fermi level, and states are counted down to −12 eV. A shell may have gaps between its marks, so its centre is a mean and needn't be a level. Weight in a distant band can pull a mark far out, and the centre too.", "Densities of states are of both spins, and are converged to about 5%, except beside narrow peaks and in dips. Those at the Fermi level are averaged over about 0.1 eV, so beside a steep edge they take in its tail.", "The rest of the states lies in shells that aren't named, such as most elements' outer s, or in no orbital, as between the atoms. Most metals' empty p shells aren't projected on, so their neighbours' counts and shares take in part of that weight.", "These states are calculated without spin–orbit coupling, which would split Au 5d.", "The remaining notes are on the crystal's structure and ground state.", "r²SCAN puts the magnetic metals Cr, Fe and Co too low in energy beside many of their compounds, so one that has been made can seem unstable, most of all where that element is among its competing phases.", "r²SCAN can give a metal moments that are too large, or that the real one lacks, and can choose the wrong order."], "structure": {"cell": {"a": 2.764, "b": 3.865, "c": 8.372}, "sites": [["Co", "1a", 0, 0, 0], ["Pd", "2q", 0, 0, 0.3232], ["Pd", "2t", 0.5, 0.5, 0.1554], ["Au", "1h", 0.5, 0.5, 0.5]], "relaxed_in": "r²SCAN", "starting_structure": "a calculated one from the Alexandria database"}, "values": {"filled_shells": {"Co 3d": {"electrons_per_atom": 7.5, "centre_eV": -2.8, "lower_mark_eV": -4.7, "upper_mark_eV": -0.6}, "Pd 4d": {"electrons_per_atom": 9.4, "centre_eV": -2.52, "lower_mark_eV": -4.8, "upper_mark_eV": -0.6}, "Au 5d": {"electrons_per_atom": 9.7, "centre_eV": -4.14, "lower_mark_eV": -5.7, "upper_mark_eV": -1.5}}, "states_at_the_fermi_level_per_eV_per_atom": 0.67, "mean_states_per_eV_per_atom_in_ranges_from_the_fermi_level": {"−1.5 to 0 eV": 1.59, "−0.3 to 0 eV": 1.1, "0 to 0.3 eV": 0.5, "0 to 1.5 eV": 0.55}, "shares_at_the_fermi_level_percent": {"Pd 4d": 58, "Co 3d": 21, "Au 5d": 5, "the rest": 15}, "states_at_the_fermi_level_per_eV_per_atom_of_its_element": {"Co 3d": 0.86, "Pd 4d": 0.58, "Au 5d": 0.22}}, "ground_state": {"method": "r²SCAN", "program": "our DFT code", "energy_above_hull_meV_per_atom": 30, "magnetic_order": "ferromagnetic"}, "notes_on_the_results": {"notes": ["Within 1.5 eV of the Fermi level the density of states, per eV and atom and averaged over about 0.1 eV, is highest (1.99) at −0.80 eV. Within 1.5 eV of the Fermi level it is lowest (0.32) at the upper end of that range."]}, "run_times": {"this_property": ["Our DFT code, r²SCAN single point with density of states (6 atoms, 585 k-points, 3,264-point k-mesh for the density of states, spin-polarised): 40 s on 16 vCPUs (AMD EPYC)."]}}